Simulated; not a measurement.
{"formula": "CaZnCo2F8", "space_group": "Cmmm", "property": "altermagnetism and spin splitting", "method": {"name": "r²SCAN+U (U = 2.3 eV on Co)", "program": "dft", "known_error": "Its classing of a given order agreed with a second analysis for all 137 antiferromagnets in our tests, so it is as sure as the calculated order and structure."}, "notes": ["These values belong to the calculated collinear order, which may well not be the real one, and another order would have others.", "In the calculated order, spins are parallel out to 3.15 Å, and opposed in all of the Co–Co pairs at 3.38 Å and in half at 4.82 Å. The real crystal's pattern can be another.", "The remaining notes are on the crystal's structure and ground state.", "In our tests on five chlorides and bromides, the gap in r²SCAN with a U was up to 1.5 eV too narrow. We have tested no fluoride, whose gap may be several eV too narrow.", "r²SCAN+U can choose the wrong magnetic order, or give one to a crystal that really has none."], "values": {"is_altermagnet": false, "largest_spin_moment_within_a_sphere_μB": 2.64}, "structure": {"cell": {"a": 6.764, "b": 6.857, "c": 6.523}, "sites": [["Ca", "2a", 0, 0, 0], ["Zn", "2d", 0, 0, 0.5], ["Co", "4l", 0, 0.5, 0.2588], ["F", "4i", 0, 0.3212, 0], ["F", "4j", 0, 0.3027, 0.5], ["F", "8o", 0.2025, 0, 0.2707]], "relaxed_in": "r²SCAN+U (U = 2.3 eV on Co)", "starting_structure": "a calculated one from the Alexandria database"}, "ground_state": {"method": "r²SCAN+U", "program": "dft", "energy_above_hull_meV_per_atom": 37, "magnetic_order": "antiferromagnetic"}, "notes_on_the_results": {"notes": ["It isn't an altermagnet, since a translation takes one spin's atoms to the other's, which makes the two spins' bands the same at every k-point. None of the orders that were searched is one."]}}